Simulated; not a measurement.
{"formula": "Ba2IrS", "space_group": "P2_1/m", "property": "Mössbauer parameters", "of": {"nucleus": "193Ir"}, "method": {"name": "r²SCAN+rVV10", "program": "dft", "known_error": "These runs use's own PAW data, which differ from the ground state's."}, "notes": ["Spin–orbit coupling is left out, which can move the gradients at and beside Ir. In our tests it moved some heavy elements' by next to nothing, and Bi's in Bi₂Se₃ by over half.", "Where the asymmetry is near 1, the signs and Vzz's axis say little."], "structure": {"cell": {"a": 6.138, "b": 4.611, "c": 9.06, "beta": 104.89}, "sites": [["Ba", "2e", 0.1463, 0.25, 0.1692], ["Ba", "2e", 0.3069, 0.25, 0.6595], ["Ir", "2e", 0.5603, 0.25, 0.0209], ["S", "2e", 0.7819, 0.25, 0.5901]], "relaxed_in": "r²SCAN+rVV10", "starting_structure": "a calculated one from the Open Quantum Materials Database"}, "values": {"sites": {"Ir": {"isomer_shift_mm_per_s": 2.5, "quadrupole_splitting_mm_per_s": 0.71, "Vzz_1e21_V_per_m2": 4.06, "asymmetry": 0.9, "Vzz_axis": "along b"}}}, "ground_state": {"method": "r²SCAN+rVV10", "program": "dft", "energy_above_hull_meV_per_atom": 99, "magnetic_order": "none"}, "notes_on_the_results": {"notes": ["The parameters are for atoms at rest. Velocities are for the γ ray of 73 keV. The splitting has the sign of eQVzz, for the ground level's tabulated quadrupole moment Q of +751 mb (Stone, IAEA, INDC(NDS)-0833, 2021).", "By Löwdin's projections in the DFT code, Ir's d orbitals hold 8.05 electrons, and dxy + dx²−y² − (dxz + dyz)/2 − dz² is +0.51, with z along the axis of Vzz. These counts move charge from anions to cations, so they compare only between sites with like neighbours, and to about 0.03 electron. A positive imbalance makes Vzz more positive, but uneven p orbitals, which aren't counted, often outweigh it.", "The isomer shift is against Ir metal, from the density at the nucleus by a straight line that is fitted to the measured shifts of 7 sites. So few sites make the known error itself unsure, and five of them are complex ions, which we calculated in salts of our own choice."]}, "run_times": {"this_property": ["r²SCAN+rVV10 single point with electric field gradients (8 atoms, 1,680 k-points): 17 s on 16 vCPUs (Intel Xeon).", "r²SCAN+rVV10 single point with electric field gradients on a coarser k-mesh as a check (8 atoms, 756 k-points): 2.1 min on 4 vCPUs (Intel Xeon).", "r²SCAN+rVV10 single point (8 atoms, 378 k-points): 14 s on 16 vCPUs (AMD EPYC).", "Together these used 17 vCPU-minutes."]}}